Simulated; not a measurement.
{"formula": "Tl2GaTiBr6", "space_group": "P-1", "property": "band gap", "method": {"name": "HSE06, without phonons or spin–orbit coupling, but for the values that name the coupling", "program": "dft", "known_error": "In our tests on 44 magnetic insulators of 3d metals, HSE06 missed the measured gap, mostly an edge of absorption, by 0.7 eV on average, and was usually too wide."}, "notes": ["Whether the gap is direct is judged in the zone of the magnetic cell, which is twice as large as the crystal's primitive cell and folds its bands.", "HSE06 can hold up moments and open a false gap in a compound that is really a metal, as many with one d electron or a mixed valence are.", "That is with the moments along c, and is only an estimate, since a magnet's band edges may be other states in the two methods.", "The remaining notes are on the crystal's structure and ground state.", "r²SCAN+U+rVV10 can choose the wrong magnetic order, or give one to a crystal that really has none.", "A U can give moments to a compound with one d electron that really has none, as it does the metal SrVO₃, and VO₂, whose ions really pair.", "With a U, an order of the d orbitals can distort a crystal far more than it really does."], "caution": "The crystal's structure or ground state is in some doubt; see the notes after the results.", "values": {"band_gap_eV": 2.41, "gap_type": "indirect", "least_direct_gap_eV": 2.48, "band_gap_with_spin_orbit_eV": 2.4, "sizes_of_the_largest_moments_within_atomic_spheres_μB": {"Ti": 0.87}}, "structure": {"cell": {"a": 7.322, "b": 7.331, "c": 7.558, "alpha": 63.48, "beta": 64.43, "gamma": 65.01}, "sites": [["Tl", "2i", 0.2629, 0.2316, 0.2604], ["Ga", "1a", 0, 0, 0], ["Ti", "1h", 0.5, 0.5, 0.5], ["Br", "2i", 0.1759, 0.3596, 0.6883], ["Br", "2i", 0.2971, 0.8023, 0.6685], ["Br", "2i", 0.3545, 0.7507, 0.1854]], "relaxed_in": "r²SCAN+U+rVV10 (U = 1.4 eV on Ti)", "starting_structure": "a calculated one from the Alexandria database"}, "ground_state": {"method": "r²SCAN+U+rVV10", "program": "dft", "energy_above_hull_meV_per_atom": 60, "band_gap_eV": 1.63, "band_gap_with_spin_orbit_eV": 1.62, "magnetic_order": "antiferromagnetic"}, "notes_on_the_results": {"notes": ["The gap with spin–orbit coupling is HSE06's, less the 0.01 eV that the coupling takes from the gap in r²SCAN+U+rVV10 on this structure.", "The remaining notes are on the crystal's structure and ground state.", "The crystal's relaxation began in space group R3 with 10 atoms in the primitive cell, and didn't keep that symmetry.", "The spins lie 7.3 Å or more apart and hardly couple, so they would be paramagnetic at all but the lowest temperatures."]}, "run_times": {"this_property": ["HSE06 single point with band energies (20 atoms, 18 k-points, bands at 7 k-points, spin-polarised): 50 s on 32 vCPUs (AMD EPYC)."]}}